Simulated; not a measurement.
{"formula": "Mg4In5Ga", "space_group": "P4/mmm", "property": "optical response and colour of a metal", "method": {"name": "r²SCAN", "program": "dft", "known_error": "In our tests on 21 metals, its reflectance near 633 nm missed the measured one by 4 percentage points in the median, but by 19 to 28 in copper, TiN and AuAl₂, and in an earlier test by 38 in VN."}, "notes": ["The spectrum is that of independent particles, without local fields or spin–orbit coupling. The free electrons' damping isn't calculated, but taken as 0.1 eV. The transitions between bands are smeared by 0.1 eV, and their lifetimes, which would smooth peaks and dips, are left out.", "A reflectance is a flat surface's at normal incidence, and the colour is that of its mirror reflection in daylight. They and ε are means over polarisations. The film is free-standing and has that mean ε, and the sunlight is AM1.5G. The sphere is far smaller than the wavelength, and a value for a range is a mean over photon energy.", "The lowest plasmon is taken as the first energy at which ε₁ rises through zero with an ε₂ under 2, or under 5 if that zero is sharp. The strongest peak of energy loss can lie far higher. Over 8 eV ε₁ often grazes zero, so the plasmon can be many eV wide, and another zero could have counted. Its energy hasn't been tested against measurement."], "structure": {"cell": {"a": 3.226, "c": 21.667}, "sites": [["Mg", "2g", 0, 0, 0.1007], ["Mg", "2g", 0, 0, 0.3007], ["In", "1c", 0.5, 0.5, 0], ["In", "2h", 0.5, 0.5, 0.2008], ["In", "2h", 0.5, 0.5, 0.4021], ["Ga", "1b", 0, 0, 0.5]], "relaxed_in": "r²SCAN", "starting_structure": "a calculated one from the Alexandria database"}, "values": {"unscreened_plasma_energy_of_free_electrons_eV": 7.88, "least_unscreened_plasma_energy_over_polarisations_eV": 6.56, "polarisation_of_plasmon_and_onset": "across c", "lowest_plasmon_eV": 11.66, "interband_onset_eV": null, "reflectance_percent": {"450 nm": 85, "550 nm": 87, "633 nm": 87, "650 nm": 87}, "permittivity_at_633_nm": {"ε1": -40, "ε2": 22}, "interband_ε2": {"0.5 eV": 126, "0.75 eV": 57, "1 eV": 57, "1.25 eV": 42, "1.5 eV": 42, "2 eV": 19, "3 eV": 6.9, "5 eV": 1.2}, "plasmonic_quality_−ε1/ε2_at_633_nm": 1.8, "colour_CIELAB": {"L*": 95, "a*": 0, "b*": 1, "C*": 1}, "sunlight_absorbed_by_an_opaque_piece_percent": 14, "daylight_through_a_10_nm_film_percent": 14, "width_of_hyperbolic_range_eV": 0.0, "absorption_of_a_small_sphere_in_water_um2_per_um3": {"400 to 700 nm": 4.9, "700 to 1350 nm": 1.6}, "mean_interband_ε2_from_800_to_2500_nm": 57}, "ground_state": {"method": "r²SCAN", "program": "dft", "energy_above_hull_meV_per_atom": 42, "magnetic_order": "none"}, "notes_on_the_results": {"notes": ["The free electrons' plasma energy is 7.88 eV (8.5 across c and 6.6 along c). The plasmon is given for light polarised across c, where the crystal conducts best. With the transitions between bands, the lowest plasmon lies at 11.66 eV, where that polarisation's ε₁ rises through zero and ε₂, with the free electrons' part, is 0.07.", "For light polarised across c, the ε₂ of the transitions between bands is already over 1 at 0.3 eV, the lowest energy that is looked at, so no onset is given. A clear window, in which it stays under 1 just above the plasmon, is looked for only where the plasmon lies under 5 eV.", "At 633 nm, depending on the polarisation, it reflects 89% across c and 83% along c, a contrast of 6 points.", "The absorption of a small sphere of it in water has no strong, clear peak between 0.5 and 5 eV, but rises to 83 μm² per μm³ by 5 eV. The sphere's plasmon needs ε₁ near −3.5 and a small ε₂."]}, "run_times": {"this_property": ["r²SCAN single point with independent-particle optics (10 atoms, 256 k-points, 64-point k-mesh for the optics, 126 bands, k·p interpolation between the k-points): 2.9 min on 4 vCPUs (Intel Xeon)."]}}